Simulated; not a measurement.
{"formula": "Li12UN6", "space_group": "R-3", "property": "refractive index and optical absorption", "method": {"name": "r²SCAN by independent particles, moved to HSE06's gap, without excitons, local fields, phonons or spin–orbit coupling", "program": "dft", "known_error": "In our tests on 54 crystals with direct gaps over 1.2 eV, it missed the refractive index measured below the gap by 3% on average, while Abbe numbers were about a quarter too high, and absorption near the edge was often only half the measured."}, "notes": ["With an empty 5f shell, the real absorption can begin far under HSE06's gap. UO₃'s begins about 1 eV under it (Wei et al., Chem. Sci. 16, 6744, 2025), and uranyl salts absorb from 2.5 eV (Skrodzki et al., Sci. Rep. 8, 11629, 2018), though our HSE06 gives UO₂F₂ a gap of 5.0 eV. If p, d or f levels of uranium form a band edge, spin–orbit coupling mixes them, which can brighten a weak or forbidden transition, though not one that parity forbids. r²SCAN misplaces the f levels of uranium, so the transitions from or to them are unreliable.", "The onsets share the error of HSE06's gap. In our three tests on gaps that end in an empty f level, HSE06 without spin–orbit coupling lay 0 to 1.1 eV above the measured optical gap.", "Coordinates of k are in the reciprocal axes of the conventional cell.", "The remaining notes are on the crystal's structure and ground state.", "In our tests against measurement, r²SCAN bound U₂N₃ too strongly, by 0.12 to 0.15 eV per atom, though it had UN's formation energy right.", "The gap in r²SCAN is typically 20 to 30% too narrow, by our tests.", "With spin–orbit coupling a gap in r²SCAN is usually too narrow, so it needn't be nearer the real one than the gap without."], "caution": "Some of these results are doubtful; see the notes after them.", "structure": {"cell": {"a": 11.184, "c": 5.555}, "sites": [["Li", "18f", 0.0344, 0.1781, 0.3926], ["Li", "18f", 0.0437, 0.5786, 0.6564], ["U", "3a", 0, 0, 0], ["N", "18f", 0.033, 0.1765, 0.7673]], "relaxed_in": "r²SCAN", "starting_structure": "a guess, made by putting other elements into another crystal's structure, and relaxing or resizing it with learned potentials"}, "values": {"refractive_index_at_long_wavelengths": 2.25, "electronic_permittivity": 5.07, "refractive_index_at_589_nm": 2.4, "refractive_index_at_589_nm_by_polarisation": {"across c": 2.42, "along c": 2.37}, "birefringence_at_long_wavelengths": 0.042, "birefringence_at_589_nm": 0.05, "abbe_number": 9.9, "onset_of_direct_absorption_at_1_per_μm_eV": 2.9, "onset_above_band_gap_eV": 0.29, "onset_of_direct_absorption_at_10_per_μm_eV": 3.22, "direct_absorption_at_589_nm_per_μm": 0, "efficiency_of_an_ideal_solar_cell_0.5_μm_thick_by_direct_absorption_percent": 5.1}, "ground_state": {"method": "r²SCAN", "program": "dft", "energy_above_hull_meV_per_atom": 0, "magnetic_order": "none"}, "notes_on_the_results": {"notes": ["Every transition is moved up by 1.01 eV, which makes the least direct gap 2.88 eV, as in HSE06. The band gap in HSE06 is 2.61 eV, and without phonons nothing is absorbed between the two.", "The transition across r²SCAN's least direct gap, at the zone-boundary point k = (0.5, 0, 0.5), is forbidden or nearly so: its Kane energy 2|p|²/m is under 0.01 eV. The first transition at that point whose mean Kane energy is 1 eV or more lies 2.29 eV higher.", "The polarisations' onsets lie close together: their spread, from where one reaches 1 per μm to where all do, is 0.03 eV.", "Up to 10 eV, the mean ε₂, smoothed by 0.1 eV, has peaks of 1.4 at 3.2 eV, 5.5 at 4.1 eV and 7.6 at 5.6 eV.", "Sunlight (AM1.5G) offers 4.9 mA/cm² above the band gap of 2.61 eV, of which a film 500 nm thick on a mirror, with no reflection at its front, absorbs 2.4 by direct transitions. With only the radiative loss of a perfect absorber with that gap, a film's efficiency would be 5.1%.", "Spin–orbit coupling, which is left out, narrows the least direct gap by 0.08 eV, and may move the onsets by as much."]}, "run_times": {"this_property": ["HSE06 single point with band energies (19 atoms, 54 k-points, bands at 5 k-points): 68 s on 16 vCPUs (AMD EPYC).", "r²SCAN single point with independent-particle optics (19 atoms, 80 k-points, 101 bands, k·p interpolation between the k-points): 49 s on 4 vCPUs (Intel Xeon).", "r²SCAN single point with independent-particle optics (19 atoms, 80 k-points, 1 k-point for the optics, 38 empty bands): 16 s on 4 vCPUs (Intel Xeon).", "Together these used 22 vCPU-minutes."]}}